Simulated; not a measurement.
{"formula": "BiPaSi2O8", "space_group": "I-4m2", "property": "Bader charges", "method": {"name": "r²SCAN, with Bader's analysis of the density", "program": "our DFT code", "known_error": "In our tests on over 100 crystals, our DFT code's and VASP's mean charges of an element differed by 0.01 e in the median, and by about 0.3 e at most, in perchlorates, where our DFT code's match a calculation with all the electrons."}, "notes": ["A Bader charge is not an oxidation state: in a salt it's usually smaller, and in an alloy it also counts how the atoms share the space.", "Our own script averages the atoms' charges, and gives any maximum of the density on a bond between two like atoms of a non-metal or metalloid to those atoms.", "The values leave out spin–orbit coupling.", "The remaining notes are on the crystal's structure and ground state.", "Few compounds of Pa have been made, so a missing competing phase is likelier than usual.", "Where empty 5f levels set the gap, that in r²SCAN can be far narrower than a hybrid functional's, and we haven't tested it against measurement.", "With spin–orbit coupling a gap in r²SCAN is usually too narrow, so it needn't be nearer the real one than the gap without."], "values": {"mean_charges_e": {"Bi": 2.16, "Pa": 3.12, "Si": 3.31, "O": -1.49}, "mean_basin_volumes_Å3": {"Bi": 15.3, "Pa": 14.9, "Si": 2.9, "O": 14.7}}, "structure": {"cell": {"a": 7.021, "c": 6.22}, "sites": [["Bi", "2a", 0, 0, 0], ["Pa", "2c", 0, 0.5, 0.25], ["Si", "2b", 0, 0, 0.5], ["Si", "2d", 0, 0.5, 0.75], ["O", "8i", 0.1849, 0, 0.6614], ["O", "8i", 0.3279, 0, 0.074]], "relaxed_in": "r²SCAN", "starting_structure": "a calculated one from the Alexandria database"}, "ground_state": {"method": "r²SCAN", "program": "our DFT code", "energy_above_hull_meV_per_atom": 36, "magnetic_order": "none"}, "run_times": {"this_property": ["Our DFT code, r²SCAN single point with Bader charges (12 atoms, 256 k-points): 26 s on 4 vCPUs (Intel Xeon)."]}}